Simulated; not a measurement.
{"step": "Si• + H₂O → Si–OH + H", "site": "a dangling bond on Si, backed by two Si and one O", "place": "0.6 Å into the Si from interface 1, the upper (001) face of Si under SiO₂", "stack": "HfO₂/SiO₂ on Si(001)", "series": ["a molecule that passivates one dangling bond and frees an H atom (at H102, a dangling bond on Si, backed by two Si and one O) in a stack of HfO₂/SiO₂ on Si(001), by the molecule", "the step X• + H₂O → X–OH + H (X is the site's own atom), at the dangling bonds in a stack of HfO₂/SiO₂ on Si(001)", "X• + H₂O → X–OH + H (X is the site's own atom), at the dangling bond that H102 leaves in a stack of HfO₂/SiO₂ on Si(001), and in stacks of the same bonding, by the channel's share of Ge"], "model": "The clean cell has 289 atoms and is 10.9 × 10.9 Å in the plane. It repeats 16 Å of Si, 6 Å of amorphous SiO₂, 10 Å of amorphous HfO₂ and 6 Å of amorphous SiO₂, with no vacuum. The cell is a periodic stack of 16 Å of Si(001), at its own r²SCAN lattice in the plane, and 10 Å of amorphous HfO₂, of about 9.5 g/cm³, with 6 Å of amorphous SiO₂ between them on each side. The channel's two faces have 24 Si–O and 4 Si–H bonds, and 2 Si–Si between their own atoms. The film has just enough oxygen to close every shell. The learned potentials NEP89 and PET-MAD melted the film and cooled it over about 160 ps, with restraints that kept the faces' chosen bonds, the layers and a small dipole, and kept it from crystallising. It was chosen from several such quenches for a clean gap and a weak field in the channel, in r²SCAN. r²SCAN made and undid 24 defects in it, to let it settle, and relaxed its atoms and its period. A real interface has many local structures, and this is only one model.", "method": "Plane-wave PAW DFT in our DFT code, with waves that fade out about a cutoff of 510 eV and end at 561, the one k-point (¼, ¼, ¼) and 0.01 eV of Gaussian smearing. A model of springs sketched routes for this step, with its possible partners and the sides from which they meet. PET-MAD and another learned potential followed those, and proposed 7 routes. The meta-GGA r²SCAN took a single point at each one's top, and relaxed the ends of the lowest 5, with all atoms free in a fixed lattice. It ran a climbing-image nudged elastic band of five inner images on 1 of them. The screened hybrid HSE06 then relaxed that route's ends and band again. The values in the double range-separated hybrid HISS and the long-range corrected hybrid LC-ωPBE are single points on HSE06's structures. The values in r²SCAN+rVV10 and the GGA RPBE are single points on r²SCAN's structures. The periodic images of each stage's fitted dipole are removed by this study's own model of layered dielectrics. Every functional's start, top and end were solved with a search for lower electronic states. This is one step at one site of one model, and another mechanism can be lower. The energies have no vibrations, tunnelling or temperature.", "known_errors": "Against 10 measured activation energies of H₂'s reaction with dangling bonds and of the H's loss, with zero-point terms, HSE06 was 0.35 eV off on average (16% of their size). That missed our marks, but beat predicting no change between like cases. The others' mean misses were: HISS 0.36 eV (17%), r²SCAN 0.39 eV (18%). At the Si and Ge of a channel, its barriers counted from H₂ in the gas were on average 0.33 eV too low (21%), and its energies to free an H atom 0.48 eV too high (18%). Some of the measured barriers count from H₂ dissolved in the oxide, which could move that first error by 0.1 eV (6%) either way. Those are all in Si, SiGe, SiC or SiO₂, and no other material's, passivant's or step's energy was checked. In 162 cases drawn at random, a wider search from another seed found a top over 0.1 eV lower in r²SCAN for 11, by up to 1.05 eV (65% of its barrier). In 124 cases, VASP's r²SCAN barrier on the same structures differed by 0.01 eV on average (0.9%). A site alone was relaxed once from the clean stack's structure, with no search for lower forms. ", "notes": ["In HSE06 the molecule starts bonded to Hf140, 1.46 eV under the separated parts, so the barrier from the start includes freeing it from there.", "In HSE06 and r²SCAN the H that is given off ends bonded to Si83, and not as a free atom.", "In HSE06 and r²SCAN the program warned that an end may lie above its minimum, which would make the barrier from it too low.", "In HSE06 the path dips at least 0.16 eV under its end on that side of the top, so the barrier from that dip is higher."], "conventions": "The reaction energy is the end's less the start's. Each is this route's own local minimum, with the reactants or the products side by side, and their lowest form can lie well under it. Atoms keep their numbers in the clean stack, but for added ones and the site's own H, which follow those, and z runs across the layers. Each near atom is given in one periodic image, so a bond may cross the cell's edge. An IAO charge is an atom's charge in our DFT code's intrinsic atomic orbitals.", "bonds_in_HSE06": {"broken": ["Hf140–O290", "O290–H292"], "formed": ["Si83–H292", "Si91–O290"]}, "barrier_eV": {"HSE06": 2.09, "HISS": 2.3, "LC-ωPBE": 2.34, "r²SCAN": 2.0, "r²SCAN+rVV10": 1.99, "RPBE": 1.97}, "reverse_barrier_eV": {"HSE06": 0.65, "HISS": 0.77, "LC-ωPBE": 0.84, "r²SCAN": 0.67, "r²SCAN+rVV10": 0.65, "RPBE": 0.59}, "reaction_energy_eV": {"HSE06": 1.44, "HISS": 1.53, "LC-ωPBE": 1.5, "r²SCAN": 1.32, "r²SCAN+rVV10": 1.33, "RPBE": 1.39}, "eV over the neutral dangling bond alone and H₂O in the gas": {"start": {"HSE06": -1.46, "HISS": -1.59, "LC-ωPBE": -1.5, "r²SCAN": -1.64, "r²SCAN+rVV10": -1.85, "RPBE": -0.98}, "top": {"HSE06": 0.62, "HISS": 0.71, "LC-ωPBE": 0.84, "r²SCAN": 0.35, "r²SCAN+rVV10": 0.14, "RPBE": 0.99}, "end": {"HSE06": -0.03, "HISS": -0.06, "LC-ωPBE": 0.0, "r²SCAN": -0.32, "r²SCAN+rVV10": -0.52, "RPBE": 0.4}}, "agreement_of_the_functionals": {"spread_of_the_barrier": "0.37 eV, or 18% of HSE06's barrier", "all_give_the_reaction_energy_one_sign": true}, "paths": {"HSE06": {"distance_along_it_angstrom": [0.0, 2.6, 7.64, 11.26, 13.79, 14.86, 17.29], "uncorrected_energy_eV": [0.0, 0.09, 1.55, 1.66, 2.09, 1.27, 1.43], "lengths_angstrom": {"Si83–H292": [7.08, 5.75, 4.9, 4.03, 3.82, 3.67, 1.57], "Si91–O290": [7.34, 7.14, 4.34, 2.6, 1.75, 1.64, 1.64], "Hf140–O290": [2.17, 2.2, 5.09, 6.94, 7.76, 7.82, 7.82], "O290–H292": [0.99, 0.96, 0.96, 0.97, 1.27, 2.37, 2.55]}}, "r²SCAN": {"distance_along_it_angstrom": [0.0, 2.99, 6.91, 10.45, 13.02, 14.71, 16.28], "uncorrected_energy_eV": [0.0, 0.22, 1.53, 1.58, 1.99, 1.47, 1.31], "lengths_angstrom": {"Si83–H292": [7.09, 5.7, 5.22, 4.43, 3.81, 2.77, 1.57], "Si91–O290": [7.33, 7.0, 4.51, 3.15, 1.76, 1.63, 1.64], "Hf140–O290": [2.17, 2.24, 5.02, 6.37, 7.74, 7.82, 7.81], "O290–H292": [1.0, 0.97, 0.96, 0.96, 1.27, 2.09, 2.53]}}}, "hydrogen's_vibrations_in_r²SCAN": {"moving_atoms_with_all_others_held": ["H292"], "harmonic_modes_per_cm": {"start": [825, 1300, 3004], "top": ["1305i", 782, 987], "end": [412, 657, 1642]}, "zero_point_energy_to_add_eV": {"barrier": {"H": -0.208, "D": -0.147}, "reverse_barrier": {"H": -0.058, "D": -0.041}, "reaction_energy": {"H": -0.15, "D": -0.106}}}, "rates": {"about": "Estimates as (kT/h) exp(−barrier/kT), with any zero-point term above, and with no entropy or tunnelling. They are for atoms that already lie as at that end, so the supply of a reactant isn't in them. A barrier under 0.15 eV has none, nor has a path with no top between its ends, or an end that is held or that lies over a dip. The isotope ratio is from the harmonic partition functions of the modes above. An error of 0.1 eV is a factor of 18 at 125 °C, and of 6 at 400 °C.", "forward at 125 °C": {"log10_per_second": {"HSE06": -10.9, "HISS": -13.6, "LC-ωPBE": -14.1, "r²SCAN": -9.8, "r²SCAN+rVV10": -9.6, "RPBE": -9.4}, "spread_in_decades": 4.7, "rate_over_that_with_D_for_every_moving_H": 5.7}, "forward at 400 °C": {"log10_per_second": {"HSE06": -0.9, "HISS": -2.5, "LC-ωPBE": -2.8, "r²SCAN": -0.3, "r²SCAN+rVV10": -0.2, "RPBE": 0.0}, "spread_in_decades": 2.8, "rate_over_that_with_D_for_every_moving_H": 2.8}, "reverse at 125 °C": {"log10_per_second": {"r²SCAN": 5.2, "r²SCAN+rVV10": 5.4, "RPBE": 6.2}, "spread_in_decades": 1.0, "rate_over_that_with_D_for_every_moving_H": 1.9}, "reverse at 400 °C": {"log10_per_second": {"r²SCAN": 8.6, "r²SCAN+rVV10": 8.7, "RPBE": 9.2}, "spread_in_decades": 0.6, "rate_over_that_with_D_for_every_moving_H": 1.6}}, "electrons_in_HSE06": {"gap of Si, eV": 1.13, "start": {"iao_charges": {"O290": -0.69, "H291": 0.44, "H292": 0.41, "Si91": 0.52}, "hirshfeld_spins": {"Si91": 0.55}, "localised orbitals over the valence edge of Si": [{"eV": -0.1, "spin": "up", "filling": 1.0, "largest_shares": {"Si91": 0.4, "Si81": 0.08, "Si88": 0.07}}]}, "top": {"iao_charges": {"O290": -0.69, "H291": 0.41, "H292": 0.18, "Si91": 0.99}, "hirshfeld_spins": {"H292": 0.16, "Si84": 0.13, "O290": 0.1, "Si79": 0.09}, "localised orbitals over the valence edge of Si": [{"eV": 0.86, "spin": "up", "filling": 1.0, "largest_shares": {"H292": 0.2, "Si79": 0.11, "Si92": 0.08, "Si84": 0.08}}]}, "end": {"iao_charges": {"O290": -0.83, "H291": 0.39, "H292": -0.07, "Si91": 1.05}, "hirshfeld_spins": {"Si92": 0.2, "H292": 0.14, "Si83": 0.12, "Si74": 0.12}, "localised orbitals over the valence edge of Si": [{"eV": 0.3, "spin": "up", "filling": 1.0, "largest_shares": {"Si92": 0.16, "H292": 0.14, "Si74": 0.12, "Si83": 0.1}}]}}, "ends_in_HSE06": {"start": [{"atom": "O290", "bonds_angstrom": {"H291": 0.962, "H292": 0.994, "Hf140": 2.174}, "bond_angles_degrees": [110.1, 113.3, 113.9]}, {"atom": "H291", "bonds_angstrom": {"O290": 0.962}}, {"atom": "H292", "bonds_angstrom": {"O290": 0.994}}, {"atom": "Si91", "bonds_angstrom": {"O97": 1.657, "Si81": 2.315, "Si88": 2.324}, "bond_angles_degrees": [107.2, 107.7, 112.7]}], "end": [{"atom": "O290", "bonds_angstrom": {"H291": 0.96, "Si91": 1.637}, "bond_angles_degrees": [117.5]}, {"atom": "H291", "bonds_angstrom": {"O290": 0.96}}, {"atom": "H292", "bonds_angstrom": {"Si83": 1.574}}, {"atom": "Si91", "bonds_angstrom": {"O290": 1.637, "O97": 1.661, "Si81": 2.306, "Si88": 2.317}, "bond_angles_degrees": [103.5, 107.1, 107.2, 107.8, 115.6, 116.0]}]}, "near_atoms_in_HSE06_angstrom": {"start": {"H292": [3.14, 0.87, 3.78], "O290": [2.94, 1.84, 3.91], "H291": [3.27, 2.35, 3.17], "Si84": [1.91, 0.69, -1.32], "Si91": [-2.33, -1.06, -0.29], "Si92": [0.93, 2.55, -0.16], "O103": [0.16, 2.45, 1.32], "Si81": [-0.81, -2.18, -1.63], "O101": [0.73, -2.92, 1.04], "O106": [2.76, -0.78, 1.37], "O272": [-1.26, -2.22, 2.69], "Si83": [-0.68, 3.38, -1.63], "Si119": [0.25, -2.85, 2.58], "Si88": [-3.5, 0.59, -1.43], "O97": [-3.44, -2.17, 0.25], "Si75": [-2.13, 1.94, -2.79], "Si275": [-1.04, 3.16, 2.17], "O205": [-2.0, 2.05, 2.85], "O129": [-3.13, -0.28, 2.57], "O236": [1.49, -2.04, 3.25], "Si160": [2.96, -1.61, 2.73], "Si217": [-2.71, -1.7, 3.26], "Si175": [-3.42, 1.3, 2.81], "O99": [4.7, 0.55, 0.4], "O100": [-2.02, 4.03, 1.19], "Si89": [-1.79, 4.85, -0.21], "O169": [3.58, -0.68, 3.93], "Si94": [-4.54, -3.3, -0.2], "Si80": [-4.9, -0.78, -2.78], "H104": [3.03, 4.58, 1.25], "Si282": [4.03, -1.07, 5.47], "O173": [1.82, 2.02, 6.67], "O139": [3.99, 0.4, 6.15], "O201": [4.32, 3.97, 4.64], "Hf140": [3.59, 2.59, 5.85]}, "top, those over 0.1 Å from the start": {"H292": [0.0, 0.0, 0.0], "O290": [-1.12, -0.25, 0.55], "H291": [-0.96, -0.68, 1.41], "Si84": [1.66, 0.58, -1.11], "Si91": [-2.27, -1.06, -0.5], "Si81": [-0.8, -2.26, -1.79], "O106": [2.83, -0.87, 1.4], "O272": [-1.21, -2.11, 2.7], "O97": [-3.3, -2.1, 0.26], "Si94": [-4.47, -3.21, -0.2], "O173": [1.83, 2.03, 6.54], "O201": [4.34, 3.86, 4.63], "Hf140": [3.67, 2.58, 5.95]}, "end, those over 0.1 Å from the start": {"H292": [-0.9, 1.93, -0.68], "O290": [-1.42, -0.18, 0.67], "H291": [-0.97, -0.66, 1.37], "Si91": [-2.3, -1.04, -0.41], "Si92": [1.05, 2.58, -0.08], "O103": [0.26, 2.54, 1.38], "Si83": [-0.77, 3.23, -1.55], "Si75": [-2.21, 1.94, -2.91], "O129": [-3.21, -0.33, 2.71], "H104": [3.17, 4.69, 1.27], "O173": [1.81, 2.02, 6.53], "O201": [4.32, 3.86, 4.62], "Hf140": [3.65, 2.58, 5.94]}}, "run_times": ["r²SCAN relaxation in our DFT code (289 atoms): 156 s on 16 vCPUs (AMD EPYC).", "r²SCAN single point with a search for lower states in our DFT code, 2 runs (288 to 289 atoms): 170 to 184 s each on 32 vCPUs (AMD EPYC).", "sketches of the reaction's routes from a model of springs: 3 s on 2 vCPUs (AMD EPYC).", "searches for saddles and their ends with a learned potential, and not DFT (291 atoms): 161 s on one shared H100.", "r²SCAN single point in our DFT code, 7 runs (291 atoms): 127 to 410 s each on 16 vCPUs (AMD EPYC, Intel Xeon).", "r²SCAN relaxation of a reaction's end in our DFT code, 13 runs (288 to 291 atoms): 282 to 805 s each on 16 vCPUs (AMD EPYC, Intel Xeon).", "search of the reaction's routes with the learned potential PET-MAD (291 atoms): 779 s on 16 vCPUs (Intel Xeon).", "r²SCAN elastic band in our DFT code (291 atoms): 9,243 s on 32 vCPUs (AMD EPYC).", "r²SCAN single point with a search for lower states in our DFT code, 3 runs (291 atoms): 19 to 27 s each on one H100.", "HSE06 relaxation in our DFT code (289 atoms): 481 s on 32 vCPUs (AMD EPYC).", "HSE06 single point with a search for lower states in our DFT code, 4 runs (289 to 291 atoms): 65 to 95 s each on one H100.", "HSE06 relaxation of a reaction's end in our DFT code, 2 runs (291 atoms): 39 to 42 s each on one H100.", "HSE06 elastic band in our DFT code (291 atoms): 1,015 s on one H100.", "HSE06 relaxation of a reaction's end in our DFT code (288 atoms): 854 s on 32 vCPUs (AMD EPYC).", "HSE06 single point with a search for lower states in our DFT code (288 atoms): 57 s on one H200.", "HISS single point with a search for lower states in our DFT code, 3 runs (291 atoms): 80 to 112 s each on one H100.", "HISS single point with a search for lower states in our DFT code, 2 runs (288 to 289 atoms): 100 to 103 s each on one H200.", "RPBE single point with a search for lower states in our DFT code, 3 runs (291 atoms): 16 to 19 s each on one H100.", "RPBE single point with a search for lower states in our DFT code, 2 runs (288 to 289 atoms): 114 to 137 s each on 32 vCPUs (AMD EPYC).", "r²SCAN+rVV10 single point with a search for lower states in our DFT code, 3 runs (291 atoms): 19 to 23 s each on one H100.", "r²SCAN+rVV10 single point with a search for lower states in our DFT code, 2 runs (288 to 289 atoms): 104 to 179 s each on 32 vCPUs (AMD EPYC).", "LC-ωPBE single point with a search for lower states in our DFT code, 3 runs (291 atoms): 141 to 266 s each on one H100.", "LC-ωPBE single point with a search for lower states in our DFT code, 2 runs (288 to 289 atoms): 132 to 148 s each on one H200.", "r²SCAN displacements of hydrogen in our DFT code, 3 runs (291 atoms): 1,240 to 1,752 s each on 16 vCPUs (AMD EPYC 9755)."]}